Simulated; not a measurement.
{"formula": "CeNbGe3", "space_group": "P6_3/mmc", "property": "orbital make-up of the electronic states", "method": {"name": "r²SCAN, with Löwdin's projections of the states", "program": "our DFT code", "known_error": "In our tests on 61 crystals, our DFT code and VASP agreed within 0.05 eV on a centre and 1 point on a share nine times in ten, but another choice of orbitals often changes a share by 10 to 60% of itself, and typically moves a centre by 0.1 eV, or by 0.3 for an early metal's d and 0.7 for a metal's p."}, "notes": ["Our DFT code projects the states on free atoms' orbitals, made orthogonal by Löwdin's method, and our own script averages over energy, so counts and shares are approximate.", "A shell's centre is the mean energy of the middle 80% of its filled states, over all its element's atoms, and its marks are the means around their 10% and 90% points. Its count includes its share of the bonds, so a formally empty shell has one too.", "Energies are from the Fermi level, and states are counted down to −12 eV, or −17 for Ce 5d, Nb 4d, Ge 4s and Ge 4p. A shell may have gaps between its marks, so its centre is a mean and needn't be a level. Weight in a distant band can pull a mark far out, and the centre too.", "Densities of states are of both spins, and are converged to about 5%, except beside narrow peaks and in dips. Those at the Fermi level are averaged over about 0.1 eV, so beside a steep edge they take in its tail.", "The rest of the states lies in shells that aren't named, such as most elements' outer s, or in no orbital, as between the atoms. Most metals' empty p shells aren't projected on, so their neighbours' counts and shares take in part of that weight.", "The d shell of Ce is wide enough to take in part of the neighbours' states, so its weight in the filled states and at the Fermi level can be too high.", "These states are calculated without spin–orbit coupling, which would split Ce 4f.", "The remaining notes are on the crystal's structure and ground state.", "r²SCAN leaves the 4f electron of trivalent Ce at the Fermi level, which can make an insulator a metal. A partly filled 4f shell has several states in r²SCAN, and a calculation can end in one that is up to 0.1 eV per atom above the lowest.", "r²SCAN can give a metal moments that are too large, or that the real one lacks, and can choose the wrong order."], "caution": "The crystal's structure or ground state is in some doubt; see the notes after the results.", "structure": {"cell": {"a": 6.334, "c": 5.86}, "sites": [["Ce", "2c", "1/3", "2/3", 0.25], ["Nb", "2a", 0, 0, 0], ["Ge", "6h", 0.7992, 0.5984, 0.25]], "relaxed_in": "r²SCAN", "starting_structure": "a calculated one from the Alexandria database"}, "values": {"filled_shells": {"Ce 5d": {"electrons_per_atom": 2.1, "centre_eV": -3.42, "lower_mark_eV": -8.9, "upper_mark_eV": -1.1}, "Ce 4f": {"electrons_per_atom": 1.2, "centre_eV": -0.51, "lower_mark_eV": -1.8, "upper_mark_eV": -0.1}, "Nb 4d": {"electrons_per_atom": 4.4, "centre_eV": -2.56, "lower_mark_eV": -6.2, "upper_mark_eV": -0.6}, "Ge 4s": {"electrons_per_atom": 1.3, "centre_eV": -9.05, "lower_mark_eV": -11.6, "upper_mark_eV": -5.9}, "Ge 4p": {"electrons_per_atom": 2.7, "centre_eV": -3.29, "lower_mark_eV": -7.3, "upper_mark_eV": -1.3}}, "states_at_the_fermi_level_per_eV_per_atom": 0.47, "mean_states_per_eV_per_atom_in_ranges_from_the_fermi_level": {"−1.5 to 0 eV": 0.43, "−0.3 to 0 eV": 0.6, "0 to 0.3 eV": 0.54, "0 to 1.5 eV": 1.57}, "shares_at_the_fermi_level_percent": {"Nb 4d": 34, "Ce 4f": 32, "Ge 4p": 20, "Ce 5d": 9, "Ge 4s": 2, "the rest": 3}, "states_at_the_fermi_level_per_eV_per_atom_of_its_element": {"Ce 5d": 0.21, "Ce 4f": 0.76, "Nb 4d": 0.8, "Ge 4s": 0.015, "Ge 4p": 0.15}}, "ground_state": {"method": "r²SCAN", "program": "our DFT code", "energy_above_hull_meV_per_atom": 0, "magnetic_order": "antiferromagnetic", "kind_of_order_is_decided_in_this_method": false}, "notes_on_the_results": {"notes": ["Within 1.5 eV of the Fermi level the density of states, per eV and atom and averaged over about 0.1 eV, is highest (3.21) at +1.45 eV. Within 1.5 eV of the Fermi level it is lowest (0.17) at −0.95 eV.", "The remaining notes are on the crystal's structure and ground state.", "The magnetic order is undecided, since the lowest states are too close to rank with confidence."]}, "run_times": {"this_property": ["Our DFT code, r²SCAN single point with density of states (20 atoms, 147 k-points, 864-point k-mesh for the density of states, spin-polarised): 82 s on 16 vCPUs (Intel Xeon)."]}}